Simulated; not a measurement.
{"formula": "ScMgRhSn", "space_group": "F-43m", "property": "orbital make-up of the electronic states", "method": {"name": "r²SCAN, with Löwdin's projections of the states", "program": "our DFT code", "known_error": "In our tests on 61 crystals, our DFT code and VASP agreed within 0.05 eV on a centre and 1 point on a share nine times in ten, but another choice of orbitals often changes a share by 10 to 60% of itself, and typically moves a centre by 0.1 eV, or by 0.3 for an early metal's d and 0.7 for a metal's p."}, "notes": ["Our DFT code projects the states on free atoms' orbitals, made orthogonal by Löwdin's method, and our own script averages over energy, so counts and shares are approximate.", "A shell's centre is the mean energy of the middle 80% of its filled states, over all its element's atoms, and its marks are the means around their 10% and 90% points. Its count includes its share of the bonds, so a formally empty shell has one too.", "Energies are from the valence-band top, and states are counted down to −12 eV, or −17 for Sc 3d, Sn 5s and Sn 5p. A shell may have gaps between its marks, so its centre is a mean and needn't be a level. Weight in a distant band can pull a mark far out, and the centre too.", "The shares of the highest filled and the lowest empty state are means over any states that are degenerate with them. Those within 0.3 eV can differ, since a flatter band nearby can outweigh that state.", "The rest of the states lies in shells that aren't named, such as most elements' outer s, or in no orbital, as between the atoms. Most metals' empty p shells aren't projected on, so their neighbours' counts and shares take in part of that weight.", "The d shell of Sc is wide enough to take in part of the neighbours' states, so its weight in the filled states can be too high.", "These states are calculated without spin–orbit coupling, which would split Sn 5p.", "The remaining notes are on the crystal's structure and ground state.", "In an intermetallic compound, boride, carbide or silicide of a transition metal, the gap in r²SCAN can be too wide as well as too narrow."], "structure": {"cell": {"a": 6.572}, "sites": [["Sc", "4a", 0, 0, 0], ["Mg", "4c", 0.25, 0.25, 0.25], ["Rh", "4d", 0.75, 0.75, 0.75], ["Sn", "4b", 0.5, 0.5, 0.5]], "relaxed_in": "r²SCAN", "starting_structure": "a calculated one from the Open Quantum Materials Database"}, "values": {"filled_shells": {"Sc 3d": {"electrons_per_atom": 2.1, "centre_eV": -1.88, "lower_mark_eV": -5.1, "upper_mark_eV": -0.3}, "Rh 4d": {"electrons_per_atom": 8.5, "centre_eV": -2.48, "lower_mark_eV": -4.0, "upper_mark_eV": -1.2}, "Sn 5s": {"electrons_per_atom": 1.4, "centre_eV": -8.49, "lower_mark_eV": -9.4, "upper_mark_eV": -4.8}, "Sn 5p": {"electrons_per_atom": 3.5, "centre_eV": -3.39, "lower_mark_eV": -5.4, "upper_mark_eV": -0.9}}, "shares_within_0.3_eV_of_the_valence_band_top_percent": {"Sc 3d": 64, "Sn 5p": 14, "Rh 4d": 10, "Sn 5s": 1, "the rest": 12}, "shares_within_0.3_eV_of_the_conduction_band_bottom_percent": {"Rh 4d": 41, "Sc 3d": 31, "Sn 5p": 7, "Sn 5s": 2, "the rest": 19}, "shares_of_the_highest_filled_state_percent": {"Sc 3d": 75, "Sn 5p": 10, "Rh 4d": 3, "the rest": 12}, "shares_of_the_lowest_empty_state_percent": {"Rh 4d": 49, "Sc 3d": 26, "Sn 5p": 3, "Sn 5s": 2, "the rest": 19}}, "ground_state": {"method": "r²SCAN", "program": "our DFT code", "energy_above_hull_meV_per_atom": 91, "magnetic_order": "none"}, "run_times": {"this_property": ["Our DFT code, r²SCAN single point with density of states (4 atoms, 8×8×8 k-mesh, 15×15×15 k-mesh for the density of states): 19 s on 4 vCPUs (Intel Xeon)."]}}